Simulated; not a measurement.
{"formula": "Co2NiInN", "space_group": "P4/mmm", "property": "band gap", "method": {"name": "HSE06, without phonons or spin–orbit coupling", "program": "dft", "known_error": "In our tests HSE06 left no gap in two magnets that are measured to have one of about 1 eV or more."}, "notes": ["The calculation keeps the crystal's symmetry, so it could miss a gap that needs orbitals or charges to order, or atoms to pair.", "The remaining notes are on the crystal's structure and ground state.", "r²SCAN can give a metal moments that are too large, or that the real one lacks, and can choose the wrong order.", "r²SCAN puts the magnetic metals Cr, Fe and Co too low in energy beside many of their compounds, so this crystal's energy above the hull may be too high."], "caution": "Some of these results are doubtful; see the notes after them.", "values": {"band_gap_eV": 0.0}, "structure": {"cell": {"a": 3.795, "c": 3.9}, "sites": [["Co", "2e", 0, 0.5, 0.5], ["Ni", "1a", 0, 0, 0], ["In", "1c", 0.5, 0.5, 0], ["N", "1b", 0, 0, 0.5]], "relaxed_in": "r²SCAN", "starting_structure": "a calculated one from the Alexandria database"}, "ground_state": {"method": "r²SCAN", "program": "dft", "energy_above_hull_meV_per_atom": 71, "band_gap_eV": 0.0, "magnetic_order": "ferromagnetic"}, "notes_on_the_results": {"notes": ["Neither spin has a gap at the Fermi level in HSE06.", "HSE06's state is the lower of two that were found with the d or f orbitals filled differently, by 51 meV per atom."]}, "run_times": {"this_property": ["HSE06 single point with band energies, 2 runs (5 atoms, 250 k-points, bands at 12 k-points, spin-polarised): 24 to 25 s each on 16 vCPUs (AMD EPYC).", "PBEsol+U single point (5 atoms, 54 k-points, spin-polarised): 6 s on 4 vCPUs (AMD EPYC).", "PBEsol+U search for the lowest filling of the orbitals (5 atoms, 54 k-points, spin-polarised, light settings): 30 s on 4 vCPUs (AMD EPYC).", "PBEsol+U single point (5 atoms, 54 k-points, spin-polarised): 6 s on 4 vCPUs (AMD EPYC).", "Together these used 16 vCPU-minutes."]}}